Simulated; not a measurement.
{"formula": "BaTiO3", "space_group": "Pm-3m", "property": "phonon spectrum", "method": {"name": "harmonic phonons by finite displacements in r²SCAN", "program": "Our DFT code for the forces and phonopy 4.13 for the interpolation, with our own scripts for the force constants and sums", "known_error": "In our tests of r²SCAN, 11 of 136 crystals with a measured structure had an imaginary mode, and in 7 crystals whose lowest mode was at 20i to 73i cm⁻¹, VASP's lay within 9 cm⁻¹ of it."}, "notes": ["The force constants are from frozen waves at 6 distinct wavevectors, on a superlattice that is at least 13 Å across.", "The LO–TO splitting is from Born charges and ε∞ found by perturbation theory in our DFT code with r²SCAN.", "The optical frequencies at Γ are without the shift of the longitudinal modes.", "The zone's boundary is listed only where a wave doubles the cell.", "The dispersion's lines are in the reciprocal axes of the conventional cell, and run from Γ up to the wave that doubles the primitive cell. A point with * is interpolated, which is least sure for the lowest branches, and can make a real mode imaginary. At ζ = 0 the longitudinal modes have their shift for that direction.", "A negative frequency is an imaginary one.", "The remaining notes are on the crystal's structure and ground state.", "A measured crystal that otherwise matches it is reported with a distortion to a lower symmetry, which the calculated one lacks.", "The crystal lies 9 meV per atom above another structure of this formula, a measured one (COD 9016624) in space group R3m.", "A real form can lie above another if it is made at high pressure or temperature. DFT can also misrank two forms, as r²SCAN puts rutile above anatase, and hcp Co above bcc.", "The gap in r²SCAN is typically 20 to 30% too narrow, by our tests."], "caution": "Some of these results are doubtful; see the notes after them.", "structure": {"cell": {"a": 3.994}, "sites": [["Ba", "1a", 0, 0, 0], ["Ti", "1b", 0.5, 0.5, 0.5], ["O", "3c", 0, 0.5, 0.5]], "relaxed_in": "r²SCAN", "starting_structure": "a guess, made by putting other elements into a known structure and scaling its cell"}, "values": {"has_imaginary_modes": true, "most_imaginary_frequency_cm-1": -226, "most_imaginary_at": "Γ", "highest_frequency_cm-1": 749, "optical_frequencies_at_gamma_cm-1": [-226, -226, -226, 180, 180, 180, 299, 299, 299, 473, 473, 473], "highest_longitudinal_frequency_at_gamma_cm-1": 662, "frequencies_at_zone_boundary_cm-1": {"X": [-198, -198, 112, 112, 155, 205, 205, 277, 336, 346, 346, 439, 439, 537, 654], "M": [-176, 110, 110, 111, 218, 288, 288, 346, 360, 360, 380, 449, 449, 480, 713], "R": [137, 137, 137, 196, 196, 196, 347, 347, 398, 398, 398, 436, 436, 436, 749]}, "dispersion_cm-1": {"(ζ, 0, 0)": {"ζ = 0": [-226, -226, 0, 0, 0, 171, 180, 180, 299, 299, 299, 465, 473, 473, 662], "ζ = 1/8*": [-219, -219, 47, 47, 71, 182, 182, 188, 305, 305, 305, 469, 469, 474, 672], "ζ = 1/4*": [-206, -206, 85, 85, 119, 189, 189, 227, 319, 320, 320, 459, 459, 495, 684], "ζ = 3/8*": [-199, -199, 107, 107, 146, 200, 200, 262, 331, 337, 337, 446, 446, 521, 671], "ζ = 1/2": [-198, -198, 112, 112, 155, 205, 205, 277, 336, 346, 346, 439, 439, 537, 654]}, "(ζ, ζ, 0)": {"ζ = 0": [-226, -226, 0, 0, 0, 171, 180, 180, 299, 299, 299, 465, 473, 473, 662], "ζ = 1/8*": [-213, -140, 59, 66, 98, 186, 186, 198, 298, 310, 322, 465, 469, 479, 669], "ζ = 1/4": [-194, 82, 105, 125, 212, 222, 245, 248, 291, 333, 366, 443, 460, 499, 686], "ζ = 3/8*": [-183, 103, 112, 117, 230, 281, 283, 289, 352, 352, 405, 415, 450, 495, 705], "ζ = 1/2": [-176, 110, 110, 111, 218, 288, 288, 346, 360, 360, 380, 449, 449, 480, 713]}, "(ζ, ζ, ζ)": {"ζ = 0": [-226, -226, 0, 0, 0, 171, 180, 180, 299, 299, 299, 465, 473, 473, 662], "ζ = 1/8*": [-134, -134, 73, 73, 110, 191, 199, 199, 291, 327, 327, 466, 466, 483, 668], "ζ = 1/4*": [103, 103, 113, 214, 214, 236, 236, 262, 291, 374, 374, 446, 446, 489, 709], "ζ = 3/8*": [123, 129, 129, 217, 217, 219, 320, 320, 366, 396, 396, 433, 433, 460, 745], "ζ = 1/2": [137, 137, 137, 196, 196, 196, 347, 347, 398, 398, 398, 436, 436, 436, 749]}}, "density_of_states": {"bin_width_cm-1": 40, "percent_of_modes": [1, 1, 14, 5, 2, 11, 9, 7, 8, 8, 8, 9, 5, 1, 0, 0, 1, 4, 1], "percent_imaginary": 5.6}, "mean_frequency_cm-1": null, "zero_point_energy_meV_per_atom": null, "vibrational_entropy_J_per_K_mol_atoms": null, "isochoric_heat_capacity_J_per_K_mol_atoms": null}, "measured": ["The measured highest Raman-active phonon that isn't an LO mode is 515 cm⁻¹, by Raman scattering, on a single crystal, for the crystal whose published structure has space group P4mm (Zhang et al., arXiv:2511.14974, 2025).", "A measured frequency includes anharmonicity, which a harmonic one leaves out, and a mode that the measurement doesn't see can lie higher.", "Measured on BaTiO3 (P4mm): highest zone-centre phonon 519 cm⁻¹ (polycrystal, Raman).", "Measured on BaTiO3 (P4mm): highest zone-centre phonon 515 cm⁻¹ (single crystal, Raman)."], "ground_state": {"method": "r²SCAN", "program": "our DFT code", "energy_above_hull_meV_per_atom": 9, "magnetic_order": "none"}, "notes_on_the_results": {"notes": ["There are imaginary modes at 4 of the 6 wavevectors that were calculated. The lowest calculated mode is 226i cm⁻¹ at Γ. It has 55% of its kinetic energy on O and 45% on Ti. So the crystal would distort at 0 K, unless zero-point motion prevents it. Heat can make such a structure stable, which harmonic phonons can't show.", "The sums over the modes don't count as values, since they need every mode to be real. With every imaginary mode, which is 5.6% of all, taken as a real one of the same size, the sums over the zone give a mean frequency of 306 cm⁻¹, a zero-point energy of 56.9 meV per atom, and at 298 K an entropy of 22.0 and a heat capacity of 20.4 J/(K·mol of atoms). The lowest gap in the spectrum runs from 537 to 654 cm⁻¹.", "The remaining notes are on the crystal's structure and ground state.", "The crystal's relaxation began in space group I4/mcm with 10 atoms in the primitive cell, and ended within 0.03 Å of the higher symmetry of space group Pm-3m."]}, "run_times": {"this_property": ["Our DFT code, r²SCAN single point, 5 runs (5 atoms, 8×8×8 k-mesh): 5 to 21 s each on 4 vCPUs (AMD EPYC), summing to 84 s.", "Our DFT code, r²SCAN single point, 11 runs: from 6 s (10 atoms, 256 k-points) to 22 s (20 atoms, 128 k-points) on 16 vCPUs (AMD EPYC), summing to 2.7 min.", "Our DFT code, r²SCAN DFPT permittivity and Born charges with their ground state (5 atoms, 256 k-points, further k-points of its own for the field's response): 9 s on 4 vCPUs (AMD EPYC).", "phonopy, phonon spectrum and thermal properties from given force constants (5 atoms): 1 s on 4 vCPUs (Intel Xeon).", "phonopy, phonon density of states from given force constants (5 atoms): 2 s on 4 vCPUs (Intel Xeon).", "phonopy, phonon dispersion from given force constants (5 atoms): 1 s on 4 vCPUs (Intel Xeon).", "Together these used 50 vCPU-minutes."]}}